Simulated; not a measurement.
{"formula": "CoCr2O4", "space_group": "Fd-3m", "property": "lattice thermal conductivity", "of": {"temperature_K": 600}, "method": {"name": "the phonons' Boltzmann equation with three-phonon, four-phonon and isotope scattering but none by spins, and wave-like tunnelling between branches, on forces from r²SCAN+U", "program": "The DFT code, phono3py 4.13 and FourPhonon 1.3, with our own scripts for the force constants", "known_error": "In our test of r²SCAN near 300 K on 44 crystals that are bonded in three dimensions, it lay typically 13% above single crystals' measured values and 50% above polycrystals', and one in ten was off by a factor of 2. None of those was a metal or a magnet, or held hydrogen."}, "notes": ["The crystal is taken as perfectly ordered, and any mixing of its elements on one kind of site, as in a solid solution, would usually lower the conductivity, and greatly if their masses differ widely.", "The conductivity is a mean over directions, for the perfect lattice as it is at 0 K, whether or not that survives to this temperature.", "The force constants were fitted to the forces in 44 randomly displaced supercells, with Born charges found by perturbation theory with PBEsol+U, on the crystal as relaxed in that, with a U of 3.32 eV on Co and 2.8 eV on Cr.", "The forces are those of the ferrimagnetic state that was calculated, at 0 K. Heat that the spins carry is left out, and so is their scattering of phonons. That scattering would lower the lattice's part, above all where the spins are disordered. In our test at 300 K, MnF₂, MnO and MnTe, and NiO and Fe₂O₃ with a U, came out at 0.7 to 1.4 times their measured conductivities, but Cr₂O₃ at 3.4 times.", "The strongest bonds set the cubic forces' share, which says little of a loosely held atom.", "The carriers' medians are weighted by the heat that each mode carries, and that of the free path needn't be the product of the other two. These medians follow whichever modes still carry the heat, so more scattering can raise them.", "Branches are counted from the lowest at each wavevector.", "The phonons' mesh has 729 wavevectors, and a listed mode's share of the heat is that of all its equivalent wavevectors together. The modes nearest Γ also stand for the longer waves that the mesh misses, so their shares, and those of the lowest frequencies, depend on the mesh.", "Tunnelling between branches is in the conductivity, and is left out of the shares of the heat and of the medians.", "The grains' walls are taken to scatter every phonon.", "The heat capacity and the diffusivity too are the vibrations' alone.", "Wavevectors q are in the reciprocal axes of the conventional cell.", "The remaining notes are on the crystal's structure and ground state.", "In our tests on oxides, the gap in r²SCAN with a U missed measured ones by 0.5 eV on average, and was about as often too wide as too narrow.", "r²SCAN+U can choose the wrong magnetic order, or give one to a crystal that really has none."], "values": {"conductivity_W_per_m_K": 23, "isotopically_pure_conductivity_W_per_m_K": 23, "conductivity_in_100_nm_grains_W_per_m_K": 12, "frequency_below_which_heat_is_carried_in_100_nm_grains_cm-1": {"50%": 125, "90%": 290}, "percent_of_heat_by_the_lowest_three_branches_in_100_nm_grains": 68, "lattice_thermal_diffusivity_mm2_per_s": 6.2, "isochoric_heat_capacity_MJ_per_m3_K": 3.65, "heat_carriers": {"median_free_path_nm": 78, "median_speed_km_per_s": 4.0, "median_lifetime_ps": 16, "percent_of_heat_capacity_that_carries_half_the_heat": 0.92}, "frequency_below_which_heat_is_carried_cm-1": {"50%": 94, "90%": 248}, "percent_of_heat_by_frequency_cm-1": {"0 to 50": 15, "50 to 100": 41, "100 to 150": 23, "150 to 200": 5, "200 to 250": 6, "250 to 300": 5, "over 300": 5}, "percent_of_heat_by_branch": {"1": 26, "2": 32, "3": 23, "4": 1, "5": 1, "6": 0, "7 to 42": 16}, "modes_that_carry_the_most_heat": [{"branch": 3, "at": "q = (1/9, 1/9, 1/9)", "equivalent_wavevectors": 8, "frequency_cm-1": 61, "speed_km_per_s": 7.9, "lifetime_ps": 48, "percent_of_heat": 7.8}, {"branch": 2, "at": "q = (1/3, 1/9, 1/9)", "equivalent_wavevectors": 24, "frequency_cm-1": 61, "speed_km_per_s": 4.1, "lifetime_ps": 43, "percent_of_heat": 3.9}, {"branch": 2, "at": "q = (1/9, 1/9, 1/9)", "equivalent_wavevectors": 8, "frequency_cm-1": 29, "speed_km_per_s": 3.7, "lifetime_ps": 100, "percent_of_heat": 3.6}, {"branch": 1, "at": "q = (1/9, 1/9, 1/9)", "equivalent_wavevectors": 8, "frequency_cm-1": 29, "speed_km_per_s": 3.7, "lifetime_ps": 100, "percent_of_heat": 3.6}, {"branch": 1, "at": "q = (1/3, 1/9, 1/9)", "equivalent_wavevectors": 24, "frequency_cm-1": 59, "speed_km_per_s": 4.3, "lifetime_ps": 35, "percent_of_heat": 3.6}, {"branch": 3, "at": "q = (2/9, 0, 0)", "equivalent_wavevectors": 6, "frequency_cm-1": 65, "speed_km_per_s": 7.2, "lifetime_ps": 36, "percent_of_heat": 3.5}, {"branch": 2, "at": "q = (2/9, 0, 0)", "equivalent_wavevectors": 6, "frequency_cm-1": 39, "speed_km_per_s": 4.4, "lifetime_ps": 95, "percent_of_heat": 3.3}, {"branch": 1, "at": "q = (2/9, 0, 0)", "equivalent_wavevectors": 6, "frequency_cm-1": 39, "speed_km_per_s": 4.4, "lifetime_ps": 95, "percent_of_heat": 3.3}], "heat_capacity_weighted_anharmonic_linewidth_percent_of_frequency": 1.1, "cubic_forces_at_classical_thermal_displacements_percent_of_harmonic": 20, "four_phonon_percent_of_heat_carrying_phonons_scattering": 7, "tunnelling_percent_of_conductivity": 3}, "structure": {"origin_choice": 2, "cell": {"a": 8.351}, "sites": [["Co", "8a", 0.125, 0.125, 0.125], ["Cr", "16d", 0.5, 0.5, 0.5], ["O", "32e", 0.2619, 0.2619, 0.2619]], "relaxed_in": "r²SCAN+U (U = 2.3 eV on Co and 1 eV on Cr)", "starting_structure": "a measured one from the Crystallography Open Database"}, "ground_state": {"method": "r²SCAN+U", "program": "dft", "energy_above_hull_meV_per_atom": 0, "magnetic_order": "ferrimagnetic"}, "notes_on_the_results": {"notes": ["The conductivity would be 8% higher without four-phonon scattering, and unchanged in the relaxation-time approximation.", "Our own correction for the longest sound waves, which phono3py's mesh samples poorly, gives 13% of the conductivity.", "Tunnelling isn't calculated again for the mean values without four-phonon scattering, with one isotope of each element and in grains, but is held at 0.66 W/(m K).", "By the fitted force constants, the lowest optical mode at Γ is 197 cm⁻¹, with 94% of its kinetic energy on Co; and the lowest mode of the waves that double the cell, at L, is 109 cm⁻¹, moving the atoms mostly across the wavevector, with 50% of its kinetic energy on Cr, 28% on O and 22% on Co.", "A separate calculation of its harmonic spectrum, by frozen waves, found no imaginary mode at its own wavevectors."]}, "run_times": {"this_property": ["Drawing of randomly displaced supercells: 1 s on 4 vCPUs (AMD EPYC).", "r²SCAN+U single point, 48 runs (spin-polarised): from 17 s (56 atoms, 6 k-points) to 98 s (70 atoms, 12 k-points) on 16 vCPUs (AMD EPYC), summing to 29 min.", "PBEsol+U single point, 5 runs (14 atoms, spin-polarised): from 8 s (4×4×4 k-mesh) to 15 s (7×7×7 k-mesh) on 4 vCPUs (AMD EPYC), summing to 49 s.", "PBEsol+U search for the lowest filling of the orbitals, 2 runs (14 atoms, 16 k-points, spin-polarised, light settings): 5 to 11 s each on 4 vCPUs (AMD EPYC).", "PBEsol+U relaxation (14 atoms, 4×4×4 k-mesh, spin-polarised, 5 steps): 14 s on 4 vCPUs (AMD EPYC).", "PBEsol+U single point with band energies, 4 runs (14 atoms, 7×7×7 k-mesh, spin-polarised): from 10 s to 31 s (both of those: bands at 21 k-points) on 4 vCPUs (AMD EPYC), summing to 80 s.", "PBEsol+U DFPT permittivity and Born charges with their ground state (14 atoms, 5×5×5 k-mesh, spin-polarised): 37 s on 16 vCPUs (AMD EPYC).", "phono3py and FourPhonon, phonon Boltzmann transport with three-phonon scattering and randomly sampled four-phonon processes, after a fit of force constants to given forces (14 atoms, 729 three-phonon q-points): 96 s on 16 vCPUs (AMD EPYC).", "Together these used 8.5 vCPU-hours."]}}